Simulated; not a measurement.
{"formula": "La5Pd5Ag2", "space_group": "C2/m", "property": "relaxed structure and formation energy", "method": {"name": "r²SCAN", "program": "dft", "known_error": "On alloys and other crystals with few anions or none in our tests, it missed measured formation enthalpies by 0.05 eV per atom and volumes by 1.5% on average. Its competing phases and elements may have used any of our builds. Put on one zero, their energies agreed within 0.13 meV per atom in nine of ten, but about one magnetic run in fifty ended in another state."}, "notes": ["A learned potential took the relaxation's first steps, and DFT finished it. No distortion of lower symmetry was looked for, except any that an order of spins or orbitals brings, so the crystal may be unstable against one.", "The hull is built from a list of measured and predicted phases of these elements, in the same method. Most of those were relaxed by a learned potential and then loosely by DFT, which in a few left the potential's cell as it was.", "In our tests the cohesive energies of 22 transition metals missed by 0.4 eV per atom on average, and a compound carries its elements' errors in proportion.", "The states at the Fermi level are averaged over about 0.1 eV.", "A label such as La1 counts that element's sites, in the structure's order.", "The formation energy is relative to double hcp La, fcc Pd (ferromagnetic in r²SCAN, unlike the real metal; the moments lower that metal by about 10 meV per Pd atom) and fcc Ag.", "Our list of phases has no other structure of this formula, so none was compared."], "values": {"formation_energy_eV_per_atom": -0.666, "energy_above_hull_meV_per_atom": 74, "cohesive_energy_eV_per_atom": 4.49, "band_gap_eV": 0.0, "states_at_fermi_level_per_eV_per_atom": 0.61, "unenhanced_sommerfeld_coefficient_mJ_per_K2_per_mol_of_atoms": 1.44, "density_g_per_cm3": 8.03, "volume_Å3_per_atom": 24.84, "magnetic_order": "none", "dimensions_of_bonding": 3, "is_polar": false, "nearest_neighbours_Å": {"Pd–Ag": 2.74, "Pd–Pd": 2.76, "La–Pd": 2.97}, "neighbours": {"La1": "6 Pd (4 at 3.07 and 2 at 3.79 Å) and 4 Ag at 3.17 Å", "La2": "7 Pd (4 at 3.01, 1 at 3.43 and 2 at 3.66 Å), 3 Ag (2 at 3.16 and 1 at 3.49 Å) and 2 La at 3.68 and 3.91 Å", "La3": "5 Pd (2 at 2.97, 2 at 3.00 and 1 at 3.22 Å), 1 Ag at 3.26 Å and 4 La (1 at 3.68 and 3 at 3.91 Å) [2 more Pd at 3.73 Å]", "Pd1": "2 Pd at 2.76 Å and 4 La at 3.01 Å", "Pd2": "2 Ag at 2.74 Å, 1 Pd at 2.76 Å and 6 La (4 at 3.00 to 3.01 and 2 at 3.43 to 3.79 Å)", "Pd3": "1 Ag at 2.79 Å and 7 La (5 at 2.97 to 3.22 and 2 at 3.66 Å)", "Ag": "3 Pd (2 at 2.74 and 1 at 2.79 Å) and 6 La at 3.16 to 3.49 Å"}, "lowest_mixture_of_other_formulas": [{"formula": "LaPd", "space_group": "Cmcm", "share_of_atoms": 0.5, "formation_energy_eV_per_atom": -0.844, "structure_is_from": "the Materials Project"}, {"formula": "LaPdAg", "space_group": "Pnma", "share_of_atoms": 0.5, "formation_energy_eV_per_atom": -0.636, "structure_is_by_analogy": true}], "energy_above_that_mixture_meV_per_atom": 74}, "structure": {"cell": {"a": 15.438, "b": 4.142, "c": 11.423, "beta": 125.29}, "sites": [["La", "2a", 0, 0, 0], ["La", "4i", 0.1047, 0, 0.4297], ["La", "4i", 0.1861, 0, 0.8232], ["Pd", "2d", 0, 0.5, 0.5], ["Pd", "4i", 0.281, 0, 0.3381], ["Pd", "4i", 0.4211, 0, 0.1165], ["Ag", "4i", 0.3599, 0, 0.7481]], "relaxed_in": "r²SCAN", "before_relaxation": {"source": "a calculated one from the Alexandria database", "space_group": "C2/m", "cell": {"a": 15.828, "b": 4.2, "c": 11.403, "beta": 127.42}, "sites": [["La", "2a", 0, 0, 0], ["La", "4i", 0.0992, 0, 0.4237], ["La", "4i", 0.1939, 0, 0.8245], ["Pd", "2d", 0, 0.5, 0.5], ["Pd", "4i", 0.279, 0, 0.3376], ["Pd", "4i", 0.423, 0, 0.13], ["Ag", "4i", 0.3586, 0, 0.7419]]}}, "notes_on_the_results": {"notes": ["No lower state came from starting with parallel or opposed spins."]}, "run_times": {"relaxation_and_ground_state": ["The learned potential PET-MAD, first guess at the structure, which DFT may not use (12 atoms): 10 s on 4 vCPUs (Intel Xeon).", "r²SCAN single point, 3 runs (12 atoms): from 13 s (120 k-points, light settings) to 52 s (40 k-points, spin-polarised) on 4 vCPUs (AMD EPYC), summing to 81 s.", "r²SCAN single point, 9 runs: from 9 s (12 atoms, 120 k-points, spin-polarised, light settings) to 52 s (24 atoms, 72 k-points, spin-polarised, light settings) on 16 vCPUs, summing to 2.4 min.", "r²SCAN relaxation (12 atoms, 135 k-points, 8 steps): 18 s on 16 vCPUs (AMD EPYC).", "r²SCAN single point with band energies (12 atoms, 180 k-points, bands at 232 k-points): 17 s on 16 vCPUs (AMD EPYC).", "Together these used 53 vCPU-minutes."]}}